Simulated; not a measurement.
{"formula": "Bi12TiO20", "space_group": "I23", "property": "relaxed structure and ground state", "method": {"name": "vdW-DF3-opt2", "program": "VASP 6.6.1", "in_general": "The crystal is relaxed with density functional theory in VASP, a plane-wave PAW code, using vdW-DF3-opt2, a nonlocal van der Waals functional, with spin. DFT starts from a learned potential's guess (PET-MAD or PET-OMat) where that lies near the starting structure, and from the starting structure too where the guess goes far. A few collinear magnetic orders are tried wherever a moment survives, and the relaxation keeps the starting symmetry unless such an order lowers it. All this is at 0 K, for perfectly ordered crystals, without zero-point energy, spin–orbit coupling or a Hubbard U. VASP gives the energies, forces and stresses, and our own optimiser moves the atoms and the cell, with the stress corrected for the finite cutoff.", "caveats": ["Spin–orbit coupling, which is left out, may narrow this gap. In our tests on 266 insulators with bismuth, pooled over methods from PBE and r²SCAN to hybrids and G₀W₀, it took 0.45 eV off the gap in the median, and up to 1.7."]}, "structure": {"cell": {"a": 10.194}, "sites": [["Bi", "24f", 0.0138, 0.1764, 0.3192], ["Ti", "2a", 0, 0, 0], ["O", "8c", 0.1937, 0.1937, 0.1937], ["O", "8c", 0.3963, 0.3963, 0.3963], ["O", "24f", 0.0119, 0.3678, 0.754]], "relaxed_in": "vdW-DF3-opt2", "starting_structure": "a calculated one from the Materials Project", "before_relaxation": {"space_group": "I23", "cell": {"a": 10.18}, "sites": [["Bi", "24f", 0.0148, 0.1766, 0.3195], ["Ti", "2a", 0, 0, 0], ["O", "8c", 0.1941, 0.1941, 0.1941], ["O", "8c", 0.3961, 0.3961, 0.3961], ["O", "24f", 0.0114, 0.3679, 0.7515]]}}, "values": {"volume_Å3_per_atom": 16.05, "density_g_per_cm3": 9.02, "formation_energy_eV_per_atom": -1.531, "band_gap_eV": 2.27, "least_direct_gap_eV": 2.68, "magnetic_order": "none"}, "notes_on_the_results": {"notes": ["Relaxed Bi₁₂TiO₂₀: space group I23, 33 atoms in the primitive cell, 16.05 Å³ per atom, 9.02 g/cm³", "Neighbours: Bi has 5 O (3 at 2.10 to 2.25 and 2 at 2.59 to 2.61 Å) [2 more O at 3.09 to 3.17 Å]. Ti has 4 O at 1.83 Å [TiO₄ tetrahedron]. O1 has 3 Bi at 2.24 Å. O2 has 1 Ti at 1.83 Å and 3 Bi at 2.61 Å. O3 has 3 Bi (1 at 2.10, 1 at 2.25 and 1 at 2.59 Å, the nearest two 118° apart). The shortest Bi–Bi distance is 3.61 Å and Bi–Ti 3.72 Å.", "Formation energy: −1.531 eV per atom, from rhombohedral Bi (space group R-3m), ω-Ti (space group P6/mmm; vdW-DF3-opt2 puts this form 12 meV per atom lower than hcp Ti) and O₂ molecules.", "Magnetism: no moments survive from a start with parallel spins.", "Band gap (vdW-DF3-opt2): 2.27 eV, indirect, from Γ to H. The least direct gap is 2.68 eV, at a point near k = (0.67, 0.07, 0). Spin–orbit coupling, which is left out, may narrow this gap. In our tests on 266 insulators with bismuth, pooled over methods from PBE and r²SCAN to hybrids and G₀W₀, it took 0.45 eV off the gap in the median, and up to 1.7. Here k is in the reciprocal axes of the conventional cell."]}, "run_times": {"this_calculation": ["The learned potential PET-MAD, first guess at the structure, which DFT may not use (33 atoms): 13 s on 4 vCPUs (AMD EPYC).", "VASP, vdW-DF3-opt2 single point (33 atoms, 2×2×2 k-mesh, spin-polarised, light settings): 1.8 min on 32 vCPUs (AMD EPYC).", "The learned potential PET-OMat, finite-difference Hessian to precondition DFT's relaxation, 2 runs (33 atoms): 6 s each on 4 vCPUs (AMD EPYC).", "VASP, vdW-DF3-opt2 relaxation, 2 runs (33 atoms): 4.2 min (2×2×2 k-mesh, 4 steps) and 6.6 min (32 k-points, 3 steps) on 32 vCPUs (AMD EPYC).", "VASP, vdW-DF3-opt2 single point with band energies (33 atoms, 3×3×3 k-mesh, bands at 49 k-points): 14 min on 32 vCPUs (AMD EPYC).", "Together these used 14 vCPU-hours."]}}